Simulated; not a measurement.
{"formula": "FeF3", "space_group": "R-3c", "property": "Raman spectrum", "method": {"name": "harmonic modes at Γ, from force constants by displacements in r²SCAN+U, and Raman tensors by perturbation theory in PBEsol, with Placzek's formula for a powder's areas at 532 nm and 300 K, off resonance", "program": "The DFT code, with our own scripts for the modes, their symmetries and their areas", "known_error": "In our tests on 11 magnets with a gap, ten of them with a U, half of 62 measured Raman lines were met within 1.2%, and nine in ten within 3.8%."}, "notes": ["Strongest means of largest area. Widths aren't calculated, and a narrow line may stand taller.", "At third order the DFT code takes a magnet only in a GGA without a U, whose gap is usually far too narrow, and the response may then be several times too large. So the lines' areas, the permittivity and any longitudinal frequency are unsettled, and nothing that rests on them counts as a value.", "Only a few kinds of bond are examined in naming a mode's motion, so it may also stretch others.", "Scattering by magnons is left out.", "The remaining notes are on the crystal's structure and ground state.", "In our tests on five chlorides and bromides, the gap in r²SCAN with a U was up to 1.5 eV too narrow. We have tested no fluoride, whose gap may be several eV too narrow.", "r²SCAN+U can choose the wrong magnetic order, or give one to a crystal that really has none."], "caution": "Some of these results are doubtful; see the notes after them.", "structure": {"cell": {"a": 5.142, "c": 13.426}, "sites": [["Fe", "6b", 0, 0, 0], ["F", "18e", 0.3973, 0, 0.25]], "relaxed_in": "r²SCAN+U (U = 2.5 eV on Fe)", "starting_structure": "a measured one from the Crystallography Open Database"}, "values": {"lines_allowed_by_symmetry": 4, "strongest_line_cm-1": null, "strongest_line_percent_of_area": null, "strongest_line_efficiency_1e-9_per_cm_per_sr": null, "total_efficiency_1e-9_per_cm_per_sr": null, "lines": [{"frequency_cm-1": 111, "symmetry": "Eg", "area_percent_of_strongest": null, "kinetic_energy_and_motion": "F 100%"}, {"frequency_cm-1": 195, "symmetry": "A1g", "area_percent_of_strongest": null, "kinetic_energy_and_motion": "F 100%"}, {"frequency_cm-1": 298, "symmetry": "Eg", "area_percent_of_strongest": null, "kinetic_energy_and_motion": "F 100%"}, {"frequency_cm-1": 429, "symmetry": "Eg", "area_percent_of_strongest": null, "kinetic_energy_and_motion": "F 100%; stretches Fe–F"}], "optical_modes_by_where_symmetry_allows_them": {"Raman": "A1g + 3Eg", "infrared": "2A2u + 4Eu", "neither Raman nor infrared": "2A1u + 2A2g"}, "mean_electronic_permittivity_in_PBEsol": null}, "ground_state": {"method": "r²SCAN+U", "program": "dft", "energy_above_hull_meV_per_atom": 0, "magnetic_order": "antiferromagnetic"}, "notes_on_the_results": {"notes": ["By the unsettled areas, the line of largest area, at 429 cm⁻¹ and of symmetry Eg, has an efficiency of 38.7 × 10⁻⁹ per cm and steradian, and 38% of the area of all the lines. Together, they have 103 × 10⁻⁹ per cm and steradian.", "The line at 298 cm⁻¹ is 82% as strong as the strongest, so a small error could make them change places.", "With a least direct gap of only 1.61 eV in PBEsol, the Raman strengths are rough, and in our test a gap of 1.2 eV gave ZnO the wrong strongest line. They grow fast as a gap narrows, so any error in the gap shows in them, and a laser of 2.33 eV that is near the real gap, or above it, gives other strengths, by resonance.", "A separate calculation of its harmonic spectrum, by frozen waves, found no imaginary mode at its own wavevectors."]}, "run_times": {"this_property": ["r²SCAN+U finite-difference Γ-point phonons with their ground state (8 atoms, 108 k-points, spin-polarised): 53 s on 16 vCPUs (AMD EPYC).", "PBEsol single point, 3 runs (8 atoms, spin-polarised): from 3 s (108 k-points) to 8 s (432 k-points) on 4 vCPUs (AMD EPYC), summing to 15 s.", "PBEsol DFPT Raman tensors and χ⁽²⁾ with their ground state (8 atoms, 5×5×5 k-mesh, 6×6×6 k-mesh for the field's response in a reduced basis, spin-polarised): 4.5 min on 16 vCPUs (AMD EPYC).", "PBEsol single point with band energies, 2 runs (8 atoms, 432 k-points, spin-polarised): 7 s (bands at 7 k-points) and 11 s (bands at 92 k-points) on 4 vCPUs (AMD EPYC).", "Together these used 88 vCPU-minutes."]}}